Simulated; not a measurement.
{"formula": "CeTcIrSi2", "space_group": "I-4m2", "property": "optical response and colour of a metal", "method": {"name": "r²SCAN", "program": "dft", "known_error": "In our tests on 21 metals, its reflectance near 633 nm missed the measured one by 4 percentage points in the median, but by 19 to 28 in copper, TiN and AuAl₂, and in an earlier test by 38 in VN."}, "notes": ["The spectrum is that of independent particles, without local fields or spin–orbit coupling. The free electrons' damping isn't calculated, but taken as 0.1 eV. The transitions between bands are smeared by 0.1 eV, and their lifetimes, which would smooth peaks and dips, are left out.", "A reflectance is a flat surface's at normal incidence, and the colour is that of its mirror reflection in daylight. They and ε are means over polarisations. The film is free-standing and has that mean ε, and the sunlight is AM1.5G. The sphere is far smaller than the wavelength, and a value for a range is a mean over photon energy. The dip is the lowest clear local minimum from 390 to 750 nm, and its place is only rough.", "These are the figures of the magnetic order that is given, and can change much with that order. The plasma energy and colour can be far off if the moments are false. Correlation, which makes the electrons of a narrow f band heavier, is left out, so the real plasma energies are probably lower. r²SCAN misplaces the f levels of Ce, so the transitions from or to them are unreliable.", "The lowest plasmon is taken as the first energy at which ε₁ rises through zero with an ε₂ under 2, or under 5 if that zero is sharp. The strongest peak of energy loss can lie far higher. Over 8 eV ε₁ often grazes zero, so the plasmon can be many eV wide, and another zero could have counted. Its energy hasn't been tested against measurement.", "The remaining notes are on the crystal's structure and ground state.", "r²SCAN leaves the 4f electron of trivalent Ce at the Fermi level, which can make an insulator a metal. A partly filled 4f shell has several states in r²SCAN, and a calculation can end in one that is up to 0.1 eV per atom above the lowest.", "r²SCAN can give a metal moments that are too large, or that the real one lacks, and can choose the wrong order."], "values": {"unscreened_plasma_energy_of_free_electrons_eV": 2.74, "least_unscreened_plasma_energy_over_polarisations_eV": 2.28, "polarisation_of_plasmon_and_onset": "along c", "lowest_plasmon_eV": 16.77, "interband_onset_eV": null, "reflectance_percent": {"450 nm": 45, "550 nm": 50, "633 nm": 46, "650 nm": 46}, "permittivity_at_633_nm": {"ε1": 5.8, "ε2": 16}, "dip_in_reflectance": {"wavelength_nm": 660, "reflectance_percent": 46}, "interband_ε2": {"0.5 eV": 58, "0.75 eV": 41, "1 eV": 42, "1.25 eV": 23, "1.5 eV": 20, "2 eV": 16, "3 eV": 12, "5 eV": 9.7}, "colour_CIELAB": {"L*": 75, "a*": -4, "b*": 4, "C*": 6}, "sunlight_absorbed_by_an_opaque_piece_percent": 48, "daylight_through_a_10_nm_film_percent": 26, "width_of_hyperbolic_range_eV": 0.0, "absorption_of_a_small_sphere_in_water_um2_per_um3": {"400 to 700 nm": 15, "700 to 1350 nm": 6.1}, "mean_interband_ε2_from_800_to_2500_nm": 35}, "structure": {"cell": {"a": 4.223, "c": 9.752}, "sites": [["Ce", "2a", 0, 0, 0], ["Tc", "2c", 0, 0.5, 0.25], ["Ir", "2d", 0, 0.5, 0.75], ["Si", "4e", 0, 0, 0.3672]], "relaxed_in": "r²SCAN", "starting_structure": "a calculated one from the Alexandria database"}, "ground_state": {"method": "r²SCAN", "program": "dft", "energy_above_hull_meV_per_atom": 0, "magnetic_order": "ferromagnetic"}, "notes_on_the_results": {"notes": ["The free electrons' plasma energy is 2.74 eV (2.3 across c and 3.5 along c). The plasmon is given for light polarised along c, where the crystal conducts best. That polarisation's ε₁ first rises through zero at 0.76 eV, but with an ε₂ of 28 that is too damped to count as a plasmon. The lowest zero that is sharp, or has little loss, is the plasmon at 16.77 eV.", "Up to 8 eV, the mean ε₂ of the transitions between bands has local peaks of 65 at 0.4 eV and 10 at 5.3 eV. For light polarised along c, the ε₂ of the transitions between bands is already over 1 at 0.3 eV, the lowest energy that is looked at, so no onset is given. A clear window, in which it stays under 1 just above the plasmon, is looked for only where the plasmon lies under 5 eV.", "At 633 nm, by axis, ε is 9.0 + 14i across c and −0.46 + 19i along c. Depending on the polarisation, it reflects 43% across c and 53% along c, a contrast of 10 points.", "The absorption of a small sphere of it in water has no strong, clear peak between 0.5 and 5 eV, but rises to 39 μm² per μm³ by 5 eV. The sphere's plasmon needs ε₁ near −3.5 and a small ε₂.", "From 1.25 eV to 2.78 eV, ε₁ is negative for one polarisation and positive for another, and that is the widest of several such stretches. But to count as hyperbolic it has to be larger in size than ε₂ in both, and no such range is 0.05 eV wide. Within that stretch it comes nearest at 2.55 eV, where ε is 2.5 + 15i across c and −2.0 + 12i along c."]}, "run_times": {"this_property": ["r²SCAN single point with independent-particle optics (5 atoms, 1,152 k-points, 49 empty bands, k·p interpolation between the k-points, spin-polarised): 29 min on 4 vCPUs (Intel Xeon)."]}}